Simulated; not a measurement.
{"formula": "BaMnAlF7", "space_group": "C2/c", "property": "relaxed structure and formation energy", "method": {"name": "r²SCAN+U (U = 1.7 eV on Mn)", "program": "dft", "known_error": "On oxides and halides with a U in our tests, it missed measured formation enthalpies by 0.03 eV per atom and volumes by 1% on average. Its competing phases and elements may have used any of our builds. Put on one zero, their energies agreed within 0.13 meV per atom in nine of ten, but about one magnetic run in fifty ended in another state."}, "notes": ["A learned potential took the relaxation's first steps, and DFT finished it. No distortion of lower symmetry was looked for, except any that an order of spins or orbitals brings, so the crystal may be unstable against one.", "The hull is built from a list of measured and predicted phases of these elements, in the same method. Most of those were relaxed by a learned potential and then loosely by DFT, which in a few left the potential's cell as it was.", "The energies of the metals with a U, and of O₂, F₂ and Cl₂, each have a shift that is fitted to measured formation enthalpies.", "In our tests on fluorides of Cr and Co, the method favoured the metal's higher valence by about 0.2 eV per metal atom, which bears on the energy above the hull.", "A label such as Mn1 counts that element's sites, in the structure's order.", "The formation energy is relative to bcc Ba, Mn's fitted energy, fcc Al and F₂'s fitted energy.", "Our list of phases has no other structure of this formula, so none was compared.", "The relaxed crystal is itself among the listed phases, one from the Materials Project.", "In our tests on five chlorides and bromides, the gap in r²SCAN with a U was up to 1.5 eV too narrow. We have tested no fluoride, whose gap may be several eV too narrow.", "r²SCAN+U can choose the wrong magnetic order, or give one to a crystal that really has none."], "structure": {"cell": {"a": 13.701, "b": 5.21, "c": 14.49, "beta": 91.62}, "sites": [["Ba", "8f", 0.19, 0.462, 0.1211], ["Mn", "4a", 0, 0, 0], ["Mn", "4e", 0, 0.9524, 0.25], ["Al", "8f", 0.1193, 0.4926, 0.8751], ["F", "8f", 0.0023, 0.3987, 0.6571], ["F", "8f", 0.063, 0.0724, 0.1293], ["F", "8f", 0.0814, 0.3333, 0.4756], ["F", "8f", 0.1187, 0.2302, 0.302], ["F", "8f", 0.1274, 0.2058, 0.9507], ["F", "8f", 0.1619, 0.2906, 0.7814], ["F", "8f", 0.2435, 0.4475, 0.4116]], "relaxed_in": "r²SCAN+U (U = 1.7 eV on Mn)", "before_relaxation": {"source": "a calculated one from the Materials Project", "space_group": "C2/c", "cell": {"a": 13.883, "b": 5.286, "c": 14.708, "beta": 91.29}, "sites": [["Ba", "8f", 0.19, 0.4599, 0.1217], ["Mn", "4a", 0, 0, 0], ["Mn", "4e", 0, 0.9525, 0.25], ["Al", "8f", 0.1203, 0.4935, 0.8749], ["F", "8f", 0.0013, 0.3954, 0.6565], ["F", "8f", 0.0597, 0.0798, 0.1289], ["F", "8f", 0.0829, 0.3324, 0.4757], ["F", "8f", 0.1199, 0.2319, 0.301], ["F", "8f", 0.1286, 0.2068, 0.9508], ["F", "8f", 0.1625, 0.2906, 0.781], ["F", "8f", 0.2447, 0.4461, 0.4095]]}}, "values": {"formation_energy_eV_per_atom": -3.75, "energy_above_hull_meV_per_atom": 0, "band_gap_eV": 4.97, "gap_is_direct": false, "least_direct_gap_eV": 5.06, "density_g_per_cm3": 4.53, "volume_Å3_per_atom": 12.92, "magnetic_order": "ferrimagnetic", "kind_of_order_is_decided_in_this_method": true, "net_moment_μB_per_formula_unit": 0.0, "dimensions_of_bonding": 3, "is_polar": false, "nearest_neighbours_Å": {"Al–F": 1.79, "Mn–F": 2.07, "Ba–F": 2.68}, "neighbours": {"Ba": "12 F at 2.68 to 3.18 Å [distorted BaF₁₂ anticuboctahedron; 1 more F at 3.63 Å]", "Mn1": "6 F (2 at 2.08, 2 at 2.10 and 2 at 2.19 Å) [MnF₆ octahedron, angles 84 to 96°]", "Mn2": "8 F (6 at 2.07 to 2.29 and 2 at 2.58 Å)", "Al": "6 F at 1.79 to 1.85 Å [AlF₆ octahedron, angles 86 to 94°]", "F1 and F3": "1 Al at 1.79 to 1.80 Å, 1 Mn at 2.10 to 2.27 Å (Al–F–Mn 110 to 136°) and 1 Ba at 2.74 to 2.76 Å", "F2": "2 Mn at 2.07 and 2.08 Å (122° apart) and 1 Ba at 2.68 Å", "F4 and F5": "1 Al at 1.79 to 1.85 Å, 1 Mn at 2.19 to 2.29 Å (Al–F–Mn 124 to 134°) and 2 Ba at 2.87 to 3.15 Å", "F6": "1 Al at 1.83 Å, 1 Mn at 2.58 Å and 2 Ba at 2.69 and 2.77 Å", "F7": "1 Al at 1.79 Å and 3 Ba (1 at 2.73, 1 at 2.87 and 1 at 3.18 Å)"}, "shortest_distances_of_other_pairs_Å": {"Mn–Al": 3.34, "Ba–Al": 3.53, "Mn–Mn": 3.63, "Ba–Mn": 3.92}, "lowest_mixture_of_other_formulas": [{"formula": "BaAlF5", "space_group": "P2_12_12_1", "share_of_atoms": 0.7, "formation_energy_eV_per_atom": -4.084, "structure_is_from": "the Materials Project"}, {"formula": "MnF2", "space_group": "P4_2/mnm", "share_of_atoms": 0.3, "formation_energy_eV_per_atom": -2.953, "structure_is_from": "the Materials Project"}], "energy_above_that_mixture_meV_per_atom": -5}, "notes_on_the_results": {"notes": ["Through its 12 F, Ba shares faces with 1 Ba and 2 Al, edges with 3 Ba, 4 Mn and 2 Al, and corners with 2 Ba, 2 Mn and 1 Al. Through its 6 F, Mn1 shares edges with 2 Ba, and corners with 4 Ba, 2 Mn (Mn–F–Mn 122°) and 4 Al. Through its 8 F, Mn2 shares edges with 6 Ba and 2 Al, and corners with 2 Mn and 2 Al. Through its 6 F, Al shares faces with 2 Ba, edges with 2 Ba and 1 Mn, and corners with 1 Ba and 3 Mn.", "Its opposed Mn moments are equal, as in an antiferromagnet, and it counts as ferrimagnetic only because no symmetry relates their sites.", "Occupations of the d shells' natural orbitals, out of 1 for each spin, with U = 1.7 eV on Mn: Mn1, majority 1.00 × 4, 0.99 and minority 0.08, 0.06, 0.02 × 3; Mn2, majority 1.00 × 4, 0.99 and minority 0.06, 0.05, 0.03 × 2, 0.02.", "The band gap runs from the top of the valence bands at the zone-boundary point k = (0.5, 0.5, 0) in the spin of the positive moments to the bottom of the conduction bands at Γ in the other. The least direct gap within one spin lies at Γ. Here k is in the reciprocal axes of the conventional cell."]}, "run_times": {"relaxation_and_ground_state": ["The learned potential PET-OMat, first guess at the structure, which DFT may not use (40 atoms): 9 s on 4 vCPUs (Intel Xeon).", "r²SCAN+U single point, 3 runs (spin-polarised): from 18 s (40 atoms, 24 k-points) to 1.7 min (80 atoms, 48 k-points) on 16 vCPUs (AMD EPYC), summing to 2.3 min.", "r²SCAN+U single point, 5 runs (spin-polarised): from 3 s (80 atoms, 12 k-points, light settings) to 4 s (40 atoms, 96 k-points) on one H100 GPU, summing to 19 s.", "r²SCAN+U relaxation (40 atoms, 24 k-points, spin-polarised, 6 steps): 25 s on 16 vCPUs (AMD EPYC).", "r²SCAN+U single point, 7 runs (spin-polarised, light settings): from 10 s (40 atoms, 24 k-points) to 30 s (80 atoms, 12 k-points) on 16 vCPUs (AMD EPYC), summing to 2.5 min.", "r²SCAN+U single point with band energies, 2 runs (40 atoms, 96 k-points, spin-polarised): 4 s (bands at 27 k-points) and 5 s (bands at 52 k-points) on one H100 GPU.", "Together these used 85 vCPU-minutes and 28 s of an H100."]}}